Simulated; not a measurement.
{"formula": "CuFeI2Cl2", "space_group": "C2", "property": "magnetic ground state among collinear orders", "method": {"name": "r²SCAN+U+rVV10 (U = 2.5 eV on Fe)", "program": "dft", "known_error": "On oxides and halides with a U in our tests, it told rightly whether a magnet has a net moment or is an antiferromagnet in 158 of 184, missed measured ordered moments by 0.3 μB on average, and gave an order to 10 of 11 that really have none. Its competing phases and elements may have used any of our builds. Put on one zero, their energies agreed within 0.13 meV per atom in nine of ten, but about one magnetic run in fifty ended in another state."}, "notes": ["The moments are spins alone, and a site's is that within a sphere whose radius is about 0.4 of its atom's shortest bond.", "The values with spin–orbit coupling rest on a further run, with no atom moved and the spins started along c. All the others leave it out.", "r²SCAN binds monovalent Cu in halides too weakly against divalent Cu and the metal, by 0.3 to 0.5 eV for each Cu atom in our tests against measurement. So it makes the real CuCl, CuBr and CuI unstable, and halides with less Cu too stable.", "In our tests on five chlorides and bromides, the gap in r²SCAN with a U was up to 1.5 eV too narrow."], "caution": "Some of these results are doubtful; see the notes after them.", "structure": {"cell": {"a": 8.336, "b": 10.579, "c": 5.733, "beta": 134.14}, "sites": [["Cu", "2a", 0, 0, 0], ["Fe", "2b", 0, 0.2263, 0.5], ["I", "4c", 0.2479, 0.366, 1.0093], ["Cl", "4c", 0.2161, 0.1152, 0.4748]], "relaxed_in": "r²SCAN+U+rVV10 (U = 2.5 eV on Fe)", "starting_structure": "a calculated one from the Open Quantum Materials Database"}, "values": {"magnetic_order": "antiferromagnetic", "kind_of_order_is_decided_in_this_method": true, "net_moment_μB_per_formula_unit": 0.0, "site_moments_μB": {"Cu": [0.09, -0.09], "Fe": [3.73, -3.73], "I": [0.11, -0.11], "Cl": [0.12, -0.12]}, "with_spin_orbit": {"sizes_of_spin_moments_μB": {"Fe": 3.72}}, "without_it_on_the_same_k_points": {"sizes_of_spin_moments_μB": {"Fe": 3.73}}, "list_of_orders": [{"order": "the ground state's order (spins opposed in none of the Fe–Fe pairs at 5.73 Å, all at 5.98 Å and half at 6.70 Å)", "energy_meV_per_magnetic_atom": -10.9}, {"order": "spins opposed in all of the Fe–Fe pairs at 5.73 Å, none at 5.98 Å and half at 6.70 Å", "energy_meV_per_magnetic_atom": -10.7}, {"order": "spins opposed in all of the Fe–Fe pairs at 5.73 Å, all at 5.98 Å and none at 6.70 Å", "energy_meV_per_magnetic_atom": -4.7}, {"order": "spins opposed in none of the Fe–Fe pairs at 5.73 Å, none at 5.98 Å and all at 6.70 Å", "energy_meV_per_magnetic_atom": -3.7}, {"order": "parallel spins", "energy_meV_per_magnetic_atom": 0}]}, "ground_state": {"method": "r²SCAN+U+rVV10", "program": "dft", "energy_above_hull_meV_per_atom": 135}, "notes_on_the_results": {"notes": ["By their coarse meshes of k-points, the list's energies can be several meV off.", "Spins are parallel out to 5.73 Å, and opposed in all of the Fe–Fe pairs at 5.98 Å and in half at 6.70 Å. The spins form alternating (110) layers, 5.2 Å apart.", "This is the lowest state found from seven collinear starts. The list's distances and energies, per Fe, are from rougher runs with fewer k-points, on the structure relaxed from parallel spins. With the full k-points, and relaxed only where that promised a gain, this state lies 10.9 meV per Fe below parallel spins. Relaxing this order promised next to no gain, so its structure is the one to which the parallel start relaxed. The list leaves out further states, from −0.4 up."]}}